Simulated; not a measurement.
{"formula": "Rb2NiI5", "space_group": "I4mm", "property": "magnetic ground state among collinear orders", "method": {"name": "r²SCAN+U+rVV10 (U = 2.4 eV on Ni)", "program": "dft", "known_error": "On oxides and halides with a U in our tests, it told rightly whether a magnet has a net moment or is an antiferromagnet in 158 of 184, missed measured ordered moments by 0.3 μB on average, and gave an order to 10 of 11 that really have none. Its competing phases and elements may have used any of our builds. Put on one zero, their energies agreed within 0.13 meV per atom in nine of ten, but about one magnetic run in fifty ended in another state."}, "notes": ["The moments are spins alone, and a site's is that within a sphere whose radius is about 0.4 of its atom's shortest bond.", "A label such as I1 counts that element's sites, in the structure's order.", "The values with spin–orbit coupling rest on a further run, with no atom moved and the spins started along c. All the others leave it out.", "The polarisation is averaged over about 0.1 eV."], "caution": "Some of these results are doubtful; see the notes after them.", "structure": {"cell": {"a": 8.32, "c": 9.521}, "sites": [["Rb", "4b", 0, 0.5, 0], ["Ni", "2a", 0, 0, 0.2084], ["I", "2a", 0, 0, 0.9305], ["I", "8c", 0.2218, 0.2218, 0.2518]], "relaxed_in": "r²SCAN+U+rVV10 (U = 2.4 eV on Ni)", "starting_structure": "a calculated one from the Alexandria database"}, "values": {"magnetic_order": "ferromagnetic", "kind_of_order_is_decided_in_this_method": true, "net_moment_μB_per_formula_unit": 1.0, "magnetisation_T": 0.035, "site_moments_μB": {"Ni": 1.3, "I1": -0.06, "I2": -0.03}, "spin_polarisation_at_fermi_level_percent": 94, "whole_band_gap_of_the_insulating_spin_eV": 1.29, "with_spin_orbit": {"sizes_of_spin_moments_μB": {"Ni": 1.31}, "net_spin_moment_μB_per_formula_unit": 1.07}, "without_it_on_the_same_k_points": {"sizes_of_spin_moments_μB": {"Ni": 1.3}, "net_spin_moment_μB_per_formula_unit": 1.0}, "list_of_orders": [{"order": "parallel spins", "energy_meV_per_magnetic_atom": 0}, {"order": "spins opposed in all of the Ni–Ni pairs at 7.57 Å", "energy_meV_per_magnetic_atom": 7.1}, {"order": "spins opposed in half of the Ni–Ni pairs at 7.57 Å", "energy_meV_per_magnetic_atom": 8.8}, {"order": "no moments", "energy_meV_per_magnetic_atom": 660}]}, "ground_state": {"method": "r²SCAN+U+rVV10", "program": "dft", "energy_above_hull_meV_per_atom": 92}, "notes_on_the_results": {"notes": ["By their coarse meshes of k-points, the list's energies can be several meV off.", "This is the lowest state found from four collinear starts. The list's distances and energies, per Ni, are from rougher runs with fewer k-points, on the structure relaxed from parallel spins. With the two compared states relaxed and with the full k-points, the best other state lies 7.2 meV per Ni higher.", "The electrons with a U may settle in several states, and this is the lowest that a search found in this cell.", "It is a half-metal, with its gap in the minority spin. The polarisation's average reaches an edge of that gap, so the polarisation isn't a half-metal's 100% in the other spin, and the crystal may only be near one.", "The crystal comes out as a metal with its U, which suits insulators: a U favours moments, and an order of charges or orbitals that would open a gap can be missed.", "Spin–orbit coupling takes the ground state's density of states at the Fermi level from 0.09 to 0.13 per eV per atom."]}}